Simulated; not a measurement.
{"formula": "CaLa2Cu2O6", "space_group": "I4/mmm", "property": "vacancy", "of": {"defect": "Cu vacancy", "charge": 0}, "method": {"name": "r²SCAN supercell, relaxed in a fixed cell", "program": "dft", "known_error": "In 25 pure metals the vacancy's energy was 0.3 eV from the measured one on average and up to 1.1 eV off, and five vacancies other than O's in compounds with a gap were 0.2 to 1.1 eV too low; no alloy or metallic compound was checked, and of magnetic compounds only two oxides, whose O vacancies were 0.3 and 0.9 eV too high."}, "notes": ["It is in an antiferromagnetic supercell of 88 atoms that repeats every 10.8 Å.", "In the compound the chemical potential of Cu is at most its element's, and wherever it is lower, the vacancy costs less by as much.", "Only the neutral defect was calculated, though in a crystal with a gap a charged one may cost less.", "The remaining notes are on the crystal's structure and ground state.", "r²SCAN can choose the wrong magnetic order, or give one to a crystal that really has none."], "caution": "Some of these results are doubtful; see the notes after them.", "values": {"formation_energy_with_its_atom_put_in_its_element_eV": 1.66, "the_same_with_no_atom_moved_eV": 2.58, "element_as": "fcc Cu (space group Fm-3m)", "change_of_net_moment_muB": null}, "structure": {"cell": {"a": 3.81, "c": 19.348}, "sites": [["Ca", "2a", 0, 0, 0], ["La", "4e", 0, 0, 0.1748], ["Cu", "4e", 0, 0, 0.4195], ["O", "4e", 0, 0, 0.2952], ["O", "8g", 0, 0.5, 0.0819]], "relaxed_in": "r²SCAN", "starting_structure": "a calculated one from the Open Quantum Materials Database"}, "ground_state": {"method": "r²SCAN", "program": "dft", "energy_above_hull_meV_per_atom": 9, "magnetic_order": "antiferromagnetic"}, "notes_on_the_results": {"notes": ["Relaxing moves the nearest atoms: 4 O by 0.10 Å outwards.", "It has a net moment of 0.40 μB. This cell's electrons don't divide between the spins in whole numbers, as a lone defect's would, so its moment is unsure. The crystal's gap in r²SCAN is 0.65 eV, and the vacancy leaves 3.0 empty states in it, about 0.2 eV above the valence band (from −0.6 to 0.8 eV in this cell). Electrons or holes crowd the band of so small a cell, and an estimate of that, 0.04 eV, has been taken off the energy.", "Many real oxides, nitrides and halides trap a hole on one or two anions beside a cation's vacancy, and a functional without exact exchange tends to spread it. So such a vacancy's empty levels may lie much deeper in the gap, and nothing here shows that it is a shallow acceptor.", "The vacancy is set against the supercell relaxed without it, which lies 0.06 eV under the undistorted crystal. A learned potential (PET-OMat) gave DFT its first guess. It finds the crystal itself ready to distort, as DFT does, so it didn't look for other minima, and one may be lower. Three further starting structures for DFT had a new bond between two of the vacancy's anions. One of those gave the lowest form, though those anions moved apart again. Its lead over the other forms may include the crystal's own gain. Also relaxed: the same site from its first guess, 0.05 eV higher (its largest move is O's 0.15 Å).", "The remaining notes are on the crystal's structure and ground state.", "Without a U, the gap in r²SCAN of a compound with moments on an open d shell can be several times too narrow."]}, "run_times": {"this_property": ["The learned potential PET-OMat, relaxations of a supercell with a vacancy (87 atoms, 1 defect position): 43 s on 16 vCPUs (Intel Xeon).", "r²SCAN relaxation in a fixed cell, 5 runs (15 k-points, spin-polarised): from 4.5 min (87 atoms, 6 steps) to 12 min (87 atoms, 14 steps) on 16 vCPUs (Intel Xeon), summing to 32 min.", "r²SCAN single point, 14 runs (spin-polarised): from 14 s (22 atoms, 192 k-points) to 8.1 min (87 atoms, 48 k-points) on 16 vCPUs, summing to 36 min.", "r²SCAN single point (22 atoms, 60 k-points, spin-polarised): 21 s on 4 vCPUs (AMD EPYC).", "Together these used 18 vCPU-hours.", "Its runs, timed or not, include those on the perfect crystal, but not any shared ones behind its element's energy."]}}